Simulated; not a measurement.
{"formula": "Ni0.375Mg0.625O", "space_group": "Fm-3m", "property": "random alloy", "of": {"alloy": "Ni1-xMgxO", "x": 0.625}, "method": {"name": "r²SCAN+U (U = 2.4 eV on Ni) on a special quasirandom cell of 64 atoms, at 0 K and without the entropy of mixing; the gap is HSE06's without spin–orbit coupling, from that cell's highest filled level to its lowest empty one", "program": "The DFT code, and icet 4.0 for the arrangement", "known_error": "In our tests on 44 magnetic insulators of 3d metals, HSE06 missed the measured gap, mostly an edge of absorption, by 0.7 eV on average, and was usually too wide."}, "notes": ["The gap is that of one small arrangement, whose outermost levels may lie on a few atoms, so it can differ in a larger cell.", "The cell's spins were started in the antiferromagnetic order that was found for NiO. No other start was tried, so a lower state may exist, and a real alloy's spins may be disordered. The mixing energy is taken from each end member's own lowest state, which for MgO has no moments.", "r²SCAN+U can choose the wrong magnetic order for an end member, or give one to a crystal that really has none.", "The distances are means over each shared site's 6 nearest atoms.", "The formation energy is relative to hcp Mg, Ni's fitted energy and O₂'s fitted energy."], "values": {"band_gap_eV": 5.0, "mixing_energy_meV_per_atom": -6.6, "interaction_parameter_eV_per_shared_site": -0.056, "formation_energy_eV_per_atom": -2.373, "net_spin_moment_μB_per_atom": null, "mean_sizes_of_spin_moments_in_atomic_spheres_μB": {"Ni": 1.68}, "density_g_per_cm3": 4.79, "volume_Å3_per_atom": 9.22, "volume_above_vegards_law_percent": -0.1, "mean_nearest_neighbour_distances_Å": {"Ni–O": 2.1, "Mg–O": 2.09}}, "structure": {"cell": {"a": 4.194}, "sites": [[{"Ni": 0.375, "Mg": 0.625}, "4a", 0, 0, 0], ["O", "4b", 0.5, 0.5, 0.5]], "relaxed_in": "r²SCAN+U", "starting_structure": "one between the relaxed NiO and MgO, both begun in the structure of NiO, which is a measured one from the Crystallography Open Database"}, "ground_state": {"method": "r²SCAN+U", "program": "dft", "energy_above_hull_meV_per_atom": 7}, "notes_on_the_results": {"notes": ["Among measured and predicted phases the hull is of Mg3NiO4 (Pm-3m) and MgNi3O4 (Pm-3m), and lies 14 meV per atom below the end members in this structure, from which the mixing energy is taken.", "The cell's net moment of 0.12 μB per atom doesn't count as a value, since it depends on how this one arrangement shares the atoms between the two directions of spin.", "The structure is the supercell's average, in NiO's symmetry, and the atoms lie up to 0.02 Å from its sites. A learned potential took the relaxation's first steps, and DFT finished it.", "Another structure of this formula, one from Alexandria in space group R-3m, lies 2 meV per atom above the crystal, which counts as a tie, and has nearly the same volume."]}, "run_times": {"this_property": ["r²SCAN+U single point, 10 runs: from 2 s (2 atoms, 8×8×8 k-mesh, spin-polarised) to 8 s (4 atoms, 1,323 k-points, spin-polarised) on 4 vCPUs, summing to 35 s.", "r²SCAN+U single point (64 atoms, 96 k-points, spin-polarised): 13 min on 16 vCPUs (AMD EPYC).", "r²SCAN+U relaxation, 2 runs (spin-polarised, 5 steps): 5 s (2 atoms, 8×8×8 k-mesh) and 8 s (4 atoms, 256 k-points) on 4 vCPUs (Intel Xeon).", "r²SCAN+U relaxation (64 atoms, 3×3×3 k-mesh, spin-polarised, 4 steps): 8.5 min on 16 vCPUs (AMD EPYC).", "r²SCAN+U single point with band energies, 2 runs (4 atoms, 1,323 k-points, spin-polarised): 9 s (bands at 156 k-points) and 9 s (bands at 35 k-points) on 4 vCPUs (Intel Xeon).", "r²SCAN+U single point with band energies, 2 runs (64 atoms, 96 k-points, spin-polarised): 14 min (bands at 29 k-points) and 29 min (bands at 97 k-points) on 16 vCPUs (AMD EPYC).", "The learned potential PET-MAD, first guess at the structure, which DFT may not use (2 atoms): 14 s on 4 vCPUs (AMD EPYC).", "r²SCAN single point, 3 runs (2 atoms): from 1 s (8×8×8 k-mesh, spin-polarised) to 2 s (2,000 k-points) on 4 vCPUs (Intel Xeon), summing to 5 s.", "r²SCAN relaxation, 3 runs (2 atoms): from 1 s (8×8×8 k-mesh, 4 steps) to 2 s (6×6×6 k-mesh, 6 steps) on 4 vCPUs (Intel Xeon), summing to 4 s.", "r²SCAN single point with band energies, 2 runs (2 atoms, 2,000 k-points): 1 s (bands at 108 k-points) and 2 s (bands at 2 k-points) on 4 vCPUs (Intel Xeon).", "The learned potential PET-OMat, relaxations of the shaken end members, with the choice of their supercell (64 atoms): 29 s on 4 vCPUs (AMD EPYC).", "icet and the learned potential PET-OMat, search for a special quasirandom structure, and its relaxation to start DFT from (64 atoms): 30 s on 4 vCPUs (AMD EPYC).", "HSE06 single point with band energies (64 atoms, 12 k-points, bands at 2 k-points, spin-polarised): 24 min on 32 vCPUs (Intel Xeon).", "Together these used 30 vCPU-hours.", "Its runs, timed or not, include those on its pure end members."]}}